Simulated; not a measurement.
{"formula": "NiPt5", "space_group": "Cmmm", "property": "band gap", "method": {"name": "HSE06, without phonons or spin–orbit coupling", "program": "dft", "known_error": "In our tests HSE06 closed several narrow gaps, of up to 0.3 eV, and an optical one of 0.75 eV. A zero can also be false where the real crystal has a lower symmetry."}, "notes": ["The remaining notes are on the crystal's structure and ground state.", "r²SCAN can give a metal moments that are too large, or that the real one lacks, and can choose the wrong order."], "caution": "The crystal's structure or ground state is in some doubt; see the notes after the results.", "structure": {"cell": {"a": 3.875, "b": 11.663, "c": 3.906}, "sites": [["Ni", "2a", 0, 0, 0], ["Pt", "2c", 0.5, 0, 0.5], ["Pt", "4i", 0, 0.3403, 0], ["Pt", "4j", 0, 0.1653, 0.5]], "relaxed_in": "r²SCAN", "starting_structure": "a calculated one from the Alexandria database"}, "values": {"band_gap_eV": 0.0}, "ground_state": {"method": "r²SCAN", "program": "dft", "energy_above_hull_meV_per_atom": 0, "band_gap_eV": 0.0, "band_gap_with_spin_orbit_eV": 0.0, "magnetic_order": "ferromagnetic", "kind_of_order_is_decided_in_this_method": false}, "notes_on_the_results": {"notes": ["Neither spin has a gap at the Fermi level in HSE06.", "The remaining notes are on the crystal's structure and ground state.", "A distortion to a lower symmetry strains the crystal by up to 0.3% and shifts atoms by up to 0.02 Å, which is averaged out in the structure that is given.", "Spin–orbit coupling takes the ground state's density of states at the Fermi level from 1.03 to 1.34 per eV per atom. So large a change may come from a sharp peak, and is then unreliable."]}, "run_times": {"this_property": ["HSE06 single point with band energies (6 atoms, 200 k-points, bands at 11 k-points, spin-polarised): 11 min on 16 vCPUs (AMD EPYC).", "HSE06 single point (6 atoms, 200 k-points, spin-polarised): 8.8 min on 16 vCPUs (AMD EPYC).", "Together these used 5.3 vCPU-hours."]}}